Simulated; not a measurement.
{"formula": "Na2Se2O7", "space_group": "P-1", "property": "phonon spectrum", "method": {"name": "harmonic phonons by finite displacements in r²SCAN", "program": "The DFT code for the forces and phonopy 4.13 for the interpolation, with our own scripts for the force constants and sums", "known_error": "In our tests of r²SCAN on insulators without moments, the highest optical frequency at Γ, without any longitudinal shift, was typically 1.3% from the measured one (91 crystals) and the entropy at 298 K 1.2% (62), with nine in ten within about 6 and 4%, but one soft polar mode was 30% too low."}, "notes": ["The force constants are from frozen waves at 8 distinct wavevectors, on a superlattice that is at least 13 Å across.", "The LO–TO splitting is from Born charges and ε∞ found by perturbation theory with r²SCAN.", "The optical frequencies at Γ are without the shift of the longitudinal modes.", "The sums over the modes are given whether or not the crystal survives to each temperature, and leave out anharmonicity and thermal expansion.", "An instability between the calculated wavevectors could be missed, as could a weak one to a uniform strain.", "The Debye temperature is that of a Debye spectrum with the same mean frequency, and can lie far from the usual one, which rests on the sound waves.", "The dispersion's lines are in the reciprocal axes of the conventional cell, and run from Γ up to the wave that doubles the primitive cell. A point with * is interpolated, which is least sure for the lowest branches, and can make a real mode imaginary. At ζ = 0 the longitudinal modes have their shift for that direction.", "Wavevectors q are in the reciprocal axes of the conventional cell.", "The remaining notes are on the crystal's structure and ground state.", "The gap in r²SCAN is typically 20 to 30% too narrow, by our tests."], "caution": "The crystal's structure or ground state is in some doubt; see the notes after the results.", "values": {"has_imaginary_modes": false, "highest_frequency_cm-1": 999, "optical_frequencies_at_gamma_cm-1": [58, 60, 62, 74, 85, 86, 94, 97, 100, 114, 118, 126, 127, 133, 143, 148, 162, 167, 169, 179, 196, 204, 204, 209, 210, 215, 224, 241, 252, 256, 256, 268, 279, 326, 329, 345, 354, 362, 372, 373, 382, 383, 386, 390, 408, 422, 432, 535, 546, 646, 647, 875, 876, 899, 900, 925, 927, 946, 946, 954, 957, 972, 973], "highest_longitudinal_frequency_at_gamma_cm-1": 999, "frequencies_at_zone_boundary_cm-1": {"q = (1/2, 0, 0)": [39, 41, 52, 52, 56, 65, 70, 81, 88, 90, 106, 112, 115, 118, 124, 126, 138, 139, 149, 155, 167, 169, 177, 192, 199, 201, 211, 211, 217, 218, 242, 250, 260, 263, 270, 282, 331, 334, 340, 358, 359, 364, 377, 380, 383, 389, 413, 419, 432, 433, 540, 546, 643, 697, 875, 876, 899, 900, 926, 933, 945, 953, 954, 959, 971, 981], "q = (0, 0, 1/2)": [40, 46, 47, 62, 70, 75, 85, 89, 92, 103, 109, 113, 116, 122, 125, 130, 138, 146, 151, 157, 157, 164, 179, 182, 195, 204, 210, 211, 213, 221, 242, 247, 260, 262, 268, 284, 324, 331, 356, 358, 365, 369, 374, 382, 383, 384, 402, 409, 429, 430, 542, 545, 649, 657, 876, 876, 899, 902, 926, 929, 943, 949, 950, 964, 974, 998], "q = (0, 1/2, 0)": [41, 41, 48, 63, 66, 71, 81, 83, 91, 93, 98, 99, 114, 119, 132, 134, 141, 146, 162, 163, 170, 173, 174, 184, 192, 195, 208, 208, 216, 218, 249, 253, 256, 262, 268, 280, 326, 329, 352, 361, 365, 373, 374, 374, 391, 391, 411, 414, 426, 429, 539, 544, 654, 660, 876, 879, 898, 900, 926, 930, 947, 949, 962, 967, 974, 982], "q = (1/2, 0, 1/2)": [41, 44, 53, 69, 70, 74, 83, 88, 101, 101, 104, 117, 117, 123, 127, 133, 136, 141, 147, 159, 164, 164, 178, 189, 190, 191, 210, 210, 216, 226, 238, 246, 257, 266, 268, 280, 331, 332, 354, 358, 362, 364, 374, 380, 397, 397, 402, 408, 426, 430, 546, 546, 652, 660, 875, 875, 900, 901, 920, 933, 948, 948, 951, 965, 981, 984], "q = (1/2, 1/2, 0)": [46, 56, 61, 65, 68, 71, 74, 76, 84, 98, 110, 114, 120, 122, 129, 133, 135, 142, 158, 160, 165, 172, 172, 180, 191, 200, 203, 207, 213, 220, 246, 251, 258, 262, 268, 280, 329, 336, 354, 356, 360, 364, 375, 378, 385, 385, 409, 410, 435, 436, 540, 545, 657, 669, 876, 878, 897, 900, 920, 926, 948, 948, 958, 972, 976, 979], "q = (1/2, 1/2, 1/2)": [52, 54, 62, 68, 82, 83, 85, 92, 102, 108, 109, 113, 119, 120, 132, 134, 138, 150, 152, 156, 164, 169, 171, 172, 184, 193, 207, 209, 216, 218, 248, 249, 260, 260, 265, 280, 330, 335, 347, 356, 359, 373, 374, 379, 386, 399, 401, 411, 425, 434, 538, 549, 654, 657, 875, 877, 899, 899, 920, 928, 941, 947, 952, 971, 975, 993], "q = (0, 1/2, 1/2)": [54, 62, 70, 74, 80, 83, 87, 91, 91, 99, 108, 113, 120, 126, 130, 130, 140, 144, 154, 156, 158, 168, 171, 179, 186, 195, 197, 204, 212, 229, 246, 251, 258, 266, 267, 286, 326, 329, 342, 358, 362, 367, 376, 385, 386, 397, 406, 411, 423, 431, 538, 546, 644, 669, 876, 878, 898, 900, 924, 929, 940, 942, 956, 969, 978, 992]}, "dispersion_cm-1": {"(ζ, 0, 0)": {"ζ = 0": [0, 0, 0, 58, 60, 62, 74, 85, 89, 94, 97, 104, 118, 120, 127, 127, 133, 143, 148, 163, 167, 169, 185, 196, 204, 205, 209, 212, 215, 224, 241, 252, 256, 257, 269, 279, 326, 334, 354, 360, 370, 372, 382, 382, 386, 389, 408, 419, 423, 432, 537, 546, 647, 697, 875, 876, 899, 900, 927, 934, 946, 947, 957, 960, 972, 977], "ζ = 1/4*": [21, 26, 45, 54, 59, 67, 72, 76, 86, 94, 103, 109, 113, 119, 123, 129, 134, 145, 146, 161, 168, 169, 180, 194, 200, 205, 208, 213, 217, 221, 245, 247, 257, 258, 269, 284, 328, 333, 355, 360, 361, 367, 374, 382, 385, 389, 411, 419, 428, 433, 538, 546, 645, 697, 875, 876, 899, 900, 927, 933, 945, 950, 956, 960, 971, 979], "ζ = 1/2": [39, 41, 52, 52, 56, 65, 70, 81, 88, 90, 106, 112, 115, 118, 124, 126, 138, 139, 149, 155, 167, 169, 177, 192, 199, 201, 211, 211, 217, 218, 242, 250, 260, 263, 270, 282, 331, 334, 340, 358, 359, 364, 377, 380, 383, 389, 413, 419, 432, 433, 540, 546, 643, 697, 875, 876, 899, 900, 926, 933, 945, 953, 954, 959, 971, 981]}, "(0, ζ, 0)": {"ζ = 0": [0, 0, 0, 58, 60, 62, 74, 85, 86, 94, 97, 101, 114, 118, 127, 128, 133, 144, 148, 162, 169, 169, 182, 196, 204, 209, 209, 215, 224, 225, 241, 253, 256, 257, 269, 279, 326, 330, 354, 362, 365, 372, 374, 382, 383, 386, 408, 418, 422, 432, 537, 546, 647, 667, 875, 879, 899, 900, 927, 930, 946, 953, 957, 967, 972, 985], "ζ = 1/4*": [22, 27, 49, 59, 65, 70, 73, 83, 85, 91, 98, 104, 109, 124, 128, 134, 139, 140, 155, 161, 168, 171, 178, 194, 198, 203, 210, 212, 218, 223, 247, 253, 255, 259, 269, 279, 326, 329, 353, 361, 365, 371, 374, 378, 386, 392, 408, 417, 423, 431, 538, 545, 650, 664, 876, 879, 898, 901, 926, 930, 946, 951, 960, 967, 973, 984], "ζ = 1/2": [41, 41, 48, 63, 66, 71, 81, 83, 91, 93, 98, 99, 114, 119, 132, 134, 141, 146, 162, 163, 170, 173, 174, 184, 192, 195, 208, 208, 216, 218, 249, 253, 256, 262, 268, 280, 326, 329, 352, 361, 365, 373, 374, 374, 391, 391, 411, 414, 426, 429, 539, 544, 654, 660, 876, 879, 898, 900, 926, 930, 947, 949, 962, 967, 974, 982]}, "(0, 0, ζ)": {"ζ = 0": [0, 0, 0, 58, 60, 62, 74, 85, 86, 94, 97, 100, 114, 118, 127, 131, 133, 143, 148, 163, 169, 177, 182, 196, 204, 204, 209, 214, 224, 226, 241, 253, 256, 258, 271, 279, 326, 331, 353, 354, 366, 372, 373, 382, 385, 386, 402, 408, 422, 432, 542, 546, 647, 655, 875, 875, 899, 902, 925, 927, 946, 954, 957, 958, 972, 998], "ζ = 1/4*": [24, 28, 53, 59, 63, 71, 78, 81, 92, 96, 101, 110, 113, 120, 124, 130, 135, 145, 149, 160, 164, 172, 183, 191, 200, 205, 209, 213, 220, 222, 241, 250, 258, 261, 269, 282, 325, 331, 355, 356, 365, 371, 373, 381, 384, 386, 402, 409, 425, 432, 542, 545, 648, 656, 875, 876, 899, 902, 926, 928, 945, 950, 953, 963, 973, 998], "ζ = 1/2": [40, 46, 47, 62, 70, 75, 85, 89, 92, 103, 109, 113, 116, 122, 125, 130, 138, 146, 151, 157, 157, 164, 179, 182, 195, 204, 210, 211, 213, 221, 242, 247, 260, 262, 268, 284, 324, 331, 356, 358, 365, 369, 374, 382, 383, 384, 402, 409, 429, 430, 542, 545, 649, 657, 876, 876, 899, 902, 926, 929, 943, 949, 950, 964, 974, 998]}}, "density_of_states": {"bin_width_cm-1": 50, "percent_of_modes": [2, 13, 13, 11, 9, 7, 4, 11, 6, 0, 3, 0, 1, 2, 0, 0, 0, 5, 7, 6]}, "mean_frequency_cm-1": 370, "mean_frequency_by_element_cm-1": {"Na": 172, "Se": 321, "O": 440}, "debye_temperature_of_the_mean_frequency_K": 709, "widest_gap_cm-1": 161, "branch_groups": [{"branches": 35, "range_cm-1": [0, 272], "kinetic_energy_percent": {"O": 46, "Na": 33, "Se": 20}}, {"branches": 1, "range_cm-1": [279, 286], "kinetic_energy_percent": {"O": 81, "Se": 12}}, {"branches": 14, "range_cm-1": [324, 437], "kinetic_energy_percent": {"O": 82, "Se": 16}}, {"branches": 2, "range_cm-1": [535, 550], "kinetic_energy_percent": {"O": 82, "Se": 18}}, {"branches": 2, "range_cm-1": [643, 714], "kinetic_energy_percent": {"O": 91}}, {"branches": 2, "range_cm-1": [875, 882], "kinetic_energy_percent": {"O": 96}}, {"branches": 2, "range_cm-1": [897, 902], "kinetic_energy_percent": {"O": 95}}, {"branches": 8, "range_cm-1": [920, 999], "kinetic_energy_percent": {"O": 78, "Se": 22}}], "zero_point_energy_meV_per_atom": 68.8, "vibrational_free_energy_meV_per_atom": {"50 K": 68, "100 K": 66, "200 K": 53, "298 K": 33, "600 K": -64, "1000 K": -248}, "vibrational_entropy_J_per_K_mol_atoms": {"50 K": 2.5, "100 K": 7.4, "200 K": 16.3, "298 K": 23.2, "600 K": 37.8, "1000 K": 49.8}, "isochoric_heat_capacity_J_per_K_mol_atoms": {"50 K": 4.6, "100 K": 9.9, "200 K": 15.7, "298 K": 18.8, "600 K": 22.7, "1000 K": 24.0}, "isochoric_specific_heat_at_298_K_J_per_g_K": 0.653, "mean_on_site_force_constant_N_per_m": {"Na": 45, "Se": 932, "O": 272}, "rms_displacement_along_one_axis_at_298_K_Å": {"Na": 0.146, "Se": 0.109, "O": 0.14}, "rms_displacement_along_one_axis_at_0_K_Å": {"Na": 0.071, "Se": 0.042, "O": 0.068}, "rms_displacement_by_axis_at_298_K_Å": {"Na": {"a": 0.16, "b": 0.136, "c": 0.142}, "Se": {"a": 0.111, "b": 0.11, "c": 0.103}, "O": {"a": 0.141, "b": 0.143, "c": 0.132}}}, "structure": {"cell": {"a": 6.974, "b": 6.96, "c": 7.053, "alpha": 82.28, "beta": 65.88, "gamma": 81.57}, "sites": [["Na", "2i", 0.2305, 0.3517, 0.3974], ["Na", "2i", 0.2449, 0.9293, 0.7653], ["Se", "2i", 0.2516, 0.8615, 0.2802], ["Se", "2i", 0.3058, 0.4033, 0.8627], ["O", "2i", 0.1468, 0.4239, 0.1019], ["O", "2i", 0.1329, 0.6904, 0.4489], ["O", "2i", 0.132, 0.9701, 0.1352], ["O", "2i", 0.2452, 0.2727, 0.7267], ["O", "2i", 0.3337, 0.0085, 0.3861], ["O", "2i", 0.4056, 0.6016, 0.7363], ["O", "2i", 0.4785, 0.7477, 0.0873]], "relaxed_in": "r²SCAN", "starting_structure": "a calculated one from the Materials Project"}, "ground_state": {"method": "r²SCAN", "program": "dft", "energy_above_hull_meV_per_atom": 0, "magnetic_order": "none"}, "notes_on_the_results": {"notes": ["The zone's boundary is listed only where a wave doubles the cell. The softest mode there has 49% of its kinetic energy on Se, 33% on O and 18% on Na, and moves the atoms mostly along b. Na moves furthest.", "The remaining notes are on the crystal's structure and ground state.", "Learned potentials relaxed some other structures of this formula and put them higher, and DFT didn't calculate them, so one may still be lower."]}, "run_times": {"this_property": ["r²SCAN single point, 298 runs: from 6 s (22 atoms, 4×4×4 k-mesh) to 33 s (44 atoms, 32 k-points) on 16 vCPUs, summing to 1.7 h.", "r²SCAN DFPT permittivity and Born charges with their ground state (22 atoms, 36 k-points, further k-points of its own for the field's response): 77 s on 4 vCPUs (Intel Xeon Platinum 8488C).", "phonopy, phonon spectrum and thermal properties from given force constants (22 atoms): 11 s on 4 vCPUs (AMD EPYC).", "phonopy, phonon density of states from given force constants (22 atoms): 5 s on 4 vCPUs (AMD EPYC).", "phonopy, phonon dispersion from given force constants (22 atoms): 2 s on 4 vCPUs (AMD EPYC).", "Together these used 28 vCPU-hours."]}}